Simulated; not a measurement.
{"formula": "Ba3Ga2Al4", "space_group": "C2/m", "property": "optical response and colour of a metal", "method": {"name": "r²SCAN", "program": "dft", "known_error": "In our tests on 21 metals, its reflectance near 633 nm missed the measured one by 4 percentage points in the median, but by 19 to 28 in copper, TiN and AuAl₂, and in an earlier test by 38 in VN."}, "notes": ["The spectrum is that of independent particles, without local fields or spin–orbit coupling. The free electrons' damping isn't calculated, but taken as 0.1 eV. The transitions between bands are smeared by 0.1 eV, and their lifetimes, which would smooth peaks and dips, are left out.", "A reflectance is a flat surface's at normal incidence, and the colour is that of its mirror reflection in daylight. They and ε are means over polarisations. The film is free-standing and has that mean ε, and the sunlight is AM1.5G. The sphere is far smaller than the wavelength, and a value for a range is a mean over photon energy. The dip is the lowest clear local minimum from 390 to 750 nm, and its place is only rough.", "The lowest plasmon is taken as the first energy at which ε₁ rises through zero with an ε₂ under 2, or under 5 if that zero is sharp. The strongest peak of energy loss can lie far higher. Over 8 eV ε₁ often grazes zero, so the plasmon can be many eV wide, and another zero could have counted. Its energy hasn't been tested against measurement."], "structure": {"cell": {"a": 13.023, "b": 4.417, "c": 9.73, "beta": 111.11}, "sites": [["Ba", "2a", 0, 0, 0], ["Ba", "4i", 0.4033, 0, 0.3239], ["Ga", "4i", 0.3159, 0, 0.7045], ["Al", "4i", 0.164, 0, 0.4335], ["Al", "4i", 0.2689, 0, 0.9438]], "relaxed_in": "r²SCAN", "starting_structure": "a calculated one from the Alexandria database"}, "values": {"unscreened_plasma_energy_of_free_electrons_eV": 2.8, "least_unscreened_plasma_energy_over_polarisations_eV": 1.95, "polarisation_of_plasmon_and_onset": "in the direction in which the crystal conducts best", "lowest_plasmon_eV": 10.53, "interband_onset_eV": null, "reflectance_percent": {"450 nm": 48, "550 nm": 47, "633 nm": 45, "650 nm": 45}, "permittivity_at_633_nm": {"ε1": 5.2, "ε2": 16}, "dip_in_reflectance": {"wavelength_nm": 670, "reflectance_percent": 44}, "interband_ε2": {"0.5 eV": 39, "0.75 eV": 23, "1 eV": 21, "1.25 eV": 17, "1.5 eV": 16, "2 eV": 16, "3 eV": 13, "5 eV": 5.7}, "colour_CIELAB": {"L*": 74, "a*": -1, "b*": -1, "C*": 1}, "sunlight_absorbed_by_an_opaque_piece_percent": 51, "daylight_through_a_10_nm_film_percent": 28, "width_of_hyperbolic_range_eV": 0.0, "absorption_of_a_small_sphere_in_water_um2_per_um3": {"400 to 700 nm": 15, "700 to 1350 nm": 6.8}, "mean_interband_ε2_from_800_to_2500_nm": 21}, "ground_state": {"method": "r²SCAN", "program": "dft", "energy_above_hull_meV_per_atom": 44, "magnetic_order": "none"}, "notes_on_the_results": {"notes": ["The free electrons' plasma energy is 2.80 eV (3.6 along b, 2.7 at 27° from c and 2.0 at 48° from a). The plasmon is given for light polarised in the direction in which the crystal conducts best. That polarisation's ε₁ first rises through zero at 0.92 eV, but with an ε₂ of 23 that is too damped to count as a plasmon. The lowest zero that is sharp, or has little loss, is the plasmon at 10.53 eV.", "For light polarised in the direction in which the crystal conducts best, the ε₂ of the transitions between bands is already over 1 at 0.3 eV, the lowest energy that is looked at, so no onset is given. A clear window, in which it stays under 1 just above the plasmon, is looked for only where the plasmon lies under 5 eV.", "At 633 nm, by axis, ε is 2.3 + 19i at 10° from c, 4.2 + 17i along b and 9.2 + 11i nearly perpendicular to the bc plane. Depending on the polarisation, the reflectance runs from 37 to 52%, a contrast of 15 points.", "The absorption of a small sphere of it in water has no strong, clear peak between 0.5 and 5 eV, but rises to 95 μm² per μm³ by 5 eV. The sphere's plasmon needs ε₁ near −3.5 and a small ε₂.", "From 2.28 eV to 4.08 eV, ε₁ is negative for one polarisation and positive for another, and that is the widest of several such stretches. But to count as hyperbolic it has to be larger in size than ε₂ in both, and no such range is 0.05 eV wide. Within that stretch it comes nearest at 3.44 eV, where ε is −5.4 + 14i at 7° from c and 5.3 + 14i nearly perpendicular to the bc plane."]}, "run_times": {"this_property": ["r²SCAN single point with independent-particle optics (9 atoms, 240 k-points, 120-point k-mesh for the optics, 121 bands, k·p interpolation between the k-points): 3.5 min on 4 vCPUs (Intel Xeon)."]}}